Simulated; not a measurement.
{"material": "amorphous SiO₂/largely crystalline HfO₂ with an oxide layer of 50% Dy and 50% Nd", "family": "dipole layers between amorphous silica and largely crystalline hafnia", "design": {"dopant": "Dy", "codopant": "Nd", "share": 50}, "added_cations_1e14_per_cm2": {"Dy": 3.63, "Nd": 3.63}, "method": "Learned potentials made this structure. NEP89 quenched the two films, and PET-MAD relaxed them, and then, with every mass set to 25 u, melted the middle of the stack at 5000 K, held it at 3200 K for 4.5 ps, cooled it to 1400 K in 9 ps and then to 100 K, and relaxed it. r²SCAN in our DFT code at 500 eV (PAW, Γ point, dipole correction) then relaxed it for up to 12 steps, towards 0.12 eV/Å. Atoms tagged 0 stayed where the potentials put them, and those tagged 2 moved as one body. The undoped stacks' and crystalline oxides' values were calculated beforehand in our DFT code, with the same PAW files. A threshold shift is the vacuum step of a blank, which is the same stack with a layer of HfO₂, less this stack's. The learned potential is poor for open 4f shells, so it melted Y in place of Dy, and only the DFT relaxation tells the two apart. There Dy is trivalent, with its 4f electrons held in the core, so their levels are left out of the gap. The learned potential is poor for open 4f shells, so it melted La in place of Nd, and only the DFT relaxation tells the two apart. There Nd is trivalent, with its 4f electrons held in the core, so their levels are left out of the gap.", "check_against_measurements": "This method missed its check: for six elements, differences between mean shifts were 0.32 V off, where 0.25 was allowed and predicting no change gives 0.44. That supports a large change's direction, and not its size. The other quantities are unchecked. Measured with Dy alone, in other stacks: about −0.25 V from a 1 nm cap, of which an unknown share reached the interface (Van Elshocht et al., Journal of Vacuum Science and Technology B 27, 209, 2009). No measured shift was compared for Nd.", "limits": "There is no silicon channel, gate metal or fixed charge, and the layer was put at the interface by hand. The potentials have no explicit long-range electrostatics. PET-MAD's energies favour large dipoles more than r²SCAN's do, so it probably exaggerates differences between layers. The slab's free faces can set its gap. The melt's height is fixed by an assumed volume for each oxide, which the added thickness mostly repeats.", "note": "This is one small glass. Its step scatters from glass to glass by 0.6 to 1.2 V, depending on the layer, so only the mean of many is a prediction. A state's shares are as our DFT code divides it among the atoms, and another division would give other shares.", "caution": "Some of these results are doubtful; see the notes after them.", "zero_of_the_shifts": "The blank only adds HfO₂ to HfO₂, which should shift nothing, yet its vacuum step lies 0.26 ± 0.05 V from that of the stack with no layer, for an unknown cause. So the zero of these shifts is unsure by about that much, and those from the blank were mostly more negative than the measured ones.", "threshold_shift_of_all_cells_V": {"mean": -0.592, "standard_error": 0.069, "cells": 128, "mean_from_the_stack_with_no_layer": -0.327}, "r2SCAN": {"vacuum_step_hafnia_less_silica_eV": -0.431, "slab_gap_eV": 4.386, "highest_filled_state_shares": {"O": 0.95, "Si": 0.0, "Hf": 0.04, "Dy": 0.0, "Nd": 0.0}, "lowest_empty_state_shares": {"O": 0.65, "Si": 0.16, "Hf": 0.06, "Dy": 0.03, "Nd": 0.11}, "threshold_shift_V": -1.119, "largest_force_left_eV_per_angstrom": 0.252, "dopants": {"Dy": {"effective_coordination_number": 5.08, "oxygen_bond_angstrom": 2.221, "share_of_its_oxygens_on_Si": 0.4, "share_of_its_oxygens_on_Hf": 0.53}, "Nd": {"effective_coordination_number": 5.17, "oxygen_bond_angstrom": 2.374, "share_of_its_oxygens_on_Si": 0.65, "share_of_its_oxygens_on_Hf": 0.29}}, "Si_O_Si_bridges": 41, "oxygens_on_one_Si": 14, "O_O_bonds": 0}, "structure_from_the_learned_potentials": {"cell_angstrom": [10.5, 10.5, 29.0], "elements": "O O Si O O O O O O O Si O O O Si Si O O Si Si O O Si Si O O Si O Si Si O Si Si Si Si Si O Si Si O Si O Si O O O O O Si O O O O O O Si O O O O O O O Si O O Si O O O O O Hf O O Hf O O O O O Hf Hf Hf O Hf O O O O Hf O O O Hf O O Hf Hf O O O O O O O Hf O O O Hf Hf Hf O O O O O O O O Hf O O O Hf Hf Hf O Hf O Hf O O Hf O O O O Hf Hf Hf O O Dy O O Nd O O O Nd O O Dy Dy O O O Nd Dy Nd O O", "tags": "01011101001011010000100101111100011100000000010100001111011111011111100021121221221111222221221111221121121221112112212122112112122221121122122111111111111111111111", "positions_angstrom": [[8.918, 8.432, 8.283], [2.613, 2.903, 12.016], [9.775, 1.052, 7.049], [7.989, 10.11, 10.023], [0.332, 9.7, 9.981], [5.886, 0.567, 11.259], [4.837, 8.443, 7.881], [10.409, 2.698, 13.289], [6.283, 1.078, 8.497], [0.777, 1.049, 6.462], [5.503, 5.851, 14.075], [5.702, 6.305, 5.452], [3.46, 9.586, 9.78], [5.069, 6.708, 9.938], [7.134, 6.383, 6.325], [5.759, 0.802, 12.951], [3.78, 4.45, 5.198], [2.109, 9.531, 5.337], [1.842, 8.138, 6.178], [5.511, 2.351, 7.851], [4.105, 5.254, 14.469], [2.535, 3.349, 7.151], [4.111, 5.93, 5.848], [8.009, 3.824, 10.345], [6.579, 3.515, 7.628], [3.851, 5.042, 11.434], [0.631, 0.843, 9.737], [3.694, 7.843, 17.968], [2.401, 4.312, 11.32], [9.233, 9.029, 9.781], [4.159, 5.885, 7.472], [8.142, 3.76, 7.35], [2.794, 3.078, 8.72], [0.324, 1.204, 12.773], [2.882, 2.106, 13.409], [10.172, 4.222, 12.705], [8.94, 2.442, 6.75], [2.239, 0.499, 6.035], [9.228, 8.556, 6.692], [8.087, 7.658, 5.923], [5.133, 6.892, 8.315], [8.111, 5.044, 6.325], [3.501, 2.99, 5.887], [4.367, 2.756, 8.92], [4.866, 2.257, 6.377], [0.223, 1.44, 11.169], [2.849, 6.98, 5.529], [6.557, 4.598, 10.603], [3.508, 9.333, 8.21], [3.264, 0.193, 7.316], [6.653, 6.576, 7.867], [2.259, 8.384, 7.747], [9.288, 7.953, 10.95], [2.426, 2.805, 14.762], [1.888, 0.813, 13.185], [6.949, 9.243, 16.877], [0.204, 7.961, 6.235], [2.22, 4.223, 9.7], [7.68, 2.247, 10.424], [5.706, 6.371, 12.448], [8.709, 5.818, 16.496], [5.372, 9.812, 13.449], [8.663, 4.085, 8.861], [6.964, 0.858, 10.022], [7.003, 1.528, 13.606], [9.042, 4.242, 11.515], [5.345, 5.539, 11.089], [1.906, 1.708, 9.19], [9.711, 4.996, 14.031], [9.102, 10.183, 6.44], [2.8, 1.732, 5.104], [9.939, 0.973, 8.669], [10.441, 8.148, 23.469], [5.231, 8.061, 20.055], [5.323, 0.088, 19.929], [6.941, 2.9, 23.472], [6.871, 5.316, 18.401], [1.694, 4.193, 23.843], [3.441, 1.425, 22.082], [1.675, 8.123, 19.53], [10.439, 9.399, 21.886], [3.441, 2.899, 23.469], [4.957, 1.542, 18.157], [10.394, 9.192, 19.666], [1.782, 8.389, 16.191], [8.7, 6.484, 18.464], [8.691, 1.754, 23.896], [3.441, 6.676, 22.084], [6.942, 6.675, 22.083], [8.69, 9.443, 23.844], [8.691, 5.562, 22.371], [8.692, 0.103, 20.222], [10.442, 6.677, 22.08], [1.69, 1.752, 23.894], [1.672, 1.401, 18.739], [6.771, 4.861, 14.332], [3.143, 2.699, 18.067], [0.05, 4.076, 19.811], [3.441, 8.149, 23.471], [5.191, 1.753, 23.895], [10.207, 7.968, 17.861], [8.65, 8.036, 19.874], [10.44, 1.426, 22.083], [5.039, 2.836, 19.781], [3.745, 5.28, 18.136], [5.192, 7.003, 23.896], [5.215, 6.58, 18.693], [6.94, 9.398, 21.887], [10.44, 4.15, 21.889], [0.212, 2.776, 18.082], [7.014, 9.318, 19.801], [8.846, 1.573, 18.275], [6.942, 8.148, 23.47], [6.78, 7.94, 17.943], [8.804, 2.392, 16.381], [5.187, 4.193, 23.844], [8.688, 4.195, 23.846], [4.437, 1.697, 13.318], [6.941, 1.426, 22.084], [6.919, 2.23, 18.369], [8.693, 7.002, 23.896], [5.191, 0.312, 22.371], [7.966, 8.792, 15.728], [1.74, 5.3, 20.253], [3.441, 4.149, 21.886], [3.358, 4.06, 19.771], [6.913, 3.812, 19.773], [1.69, 0.313, 22.368], [5.132, 5.317, 20.297], [5.191, 5.563, 22.371], [5.19, 9.443, 23.844], [8.69, 0.314, 22.37], [6.941, 4.148, 21.888], [1.66, 0.029, 20.256], [3.473, 9.188, 19.645], [1.689, 9.443, 23.842], [3.296, 0.172, 18.236], [8.715, 5.328, 20.218], [3.441, 9.397, 21.886], [10.441, 2.899, 23.472], [1.654, 7.038, 17.655], [1.69, 5.563, 22.371], [1.69, 7.002, 23.896], [10.452, 5.44, 18.317], [10.282, 4.306, 16.242], [5.55, 9.984, 16.601], [10.078, 10.426, 13.371], [3.956, 8.711, 15.222], [2.924, 8.34, 13.043], [1.698, 2.764, 20.185], [5.166, 2.57, 16.402], [10.235, 9.476, 15.769], [8.804, 2.872, 19.831], [10.05, 7.817, 14.249], [6.975, 2.847, 15.269], [8.218, 6.725, 14.677], [1.651, 5.434, 16.383], [1.048, 4.934, 12.02], [0.024, 0.177, 18.174], [0.576, 8.348, 12.388], [3.435, 4.081, 16.166], [4.512, 8.732, 11.584], [7.742, 10.227, 17.935], [5.833, 7.219, 14.886]]}, "structure_after_r2SCAN": {"cell_angstrom": [10.5, 10.5, 29.0], "elements": "O O Si O O O O O O O Si O O O Si Si O O Si Si O O Si Si O O Si O Si Si O Si Si Si Si Si O Si Si O Si O Si O O O O O Si O O O O O O Si O O O O O O O Si O O Si O O O O O Hf O O Hf O O O O O Hf Hf Hf O Hf O O O O Hf O O O Hf O O Hf Hf O O O O O O O Hf O O O Hf Hf Hf O O O O O O O O Hf O O O Hf Hf Hf O Hf O Hf O O Hf O O O O Hf Hf Hf O O Dy O O Nd O O O Nd O O Dy Dy O O O Nd Dy Nd O O", "tags": "01011101001011010000100101111100011100000000010100001111011111011111100021121221221111222221221111221121121221112112212122112112122221121122122111111111111111111111", "positions_angstrom": [[8.918, 8.432, 8.283], [2.862, 2.91, 11.966], [9.775, 1.052, 7.049], [8.006, 10.116, 10.018], [0.372, 9.756, 9.968], [5.876, 0.648, 11.185], [4.837, 8.443, 7.881], [10.466, 2.852, 13.207], [6.283, 1.078, 8.497], [0.777, 1.049, 6.462], [5.715, 6.002, 13.929], [5.702, 6.305, 5.452], [3.476, 9.589, 9.776], [5.122, 6.789, 9.923], [7.134, 6.383, 6.325], [5.883, 0.848, 12.892], [3.78, 4.45, 5.198], [2.109, 9.531, 5.337], [1.842, 8.138, 6.178], [5.511, 2.351, 7.851], [4.515, 4.984, 13.997], [2.535, 3.349, 7.151], [4.111, 5.93, 5.848], [8.033, 3.843, 10.335], [6.579, 3.515, 7.628], [3.949, 5.129, 11.35], [0.652, 0.888, 9.706], [4.032, 8.153, 17.493], [2.56, 4.319, 11.285], [9.267, 9.038, 9.794], [4.159, 5.885, 7.472], [8.142, 3.76, 7.35], [2.794, 3.078, 8.72], [0.314, 1.352, 12.695], [2.957, 2.099, 13.38], [10.291, 4.343, 12.543], [8.94, 2.442, 6.75], [2.239, 0.499, 6.035], [9.228, 8.556, 6.692], [8.087, 7.658, 5.923], [5.133, 6.892, 8.315], [8.111, 5.044, 6.325], [3.501, 2.99, 5.887], [4.367, 2.756, 8.92], [4.866, 2.257, 6.377], [0.263, 1.578, 11.094], [2.849, 6.98, 5.529], [6.606, 4.641, 10.61], [3.508, 9.333, 8.21], [3.264, 0.193, 7.316], [6.653, 6.576, 7.867], [2.259, 8.384, 7.747], [9.41, 8.009, 10.992], [2.503, 2.88, 14.696], [1.846, 0.904, 13.142], [7.319, 9.586, 16.455], [0.204, 7.961, 6.235], [2.273, 4.238, 9.683], [7.725, 2.265, 10.407], [5.833, 6.604, 12.327], [9.081, 6.186, 16.118], [5.803, 9.795, 13.315], [8.663, 4.085, 8.861], [7.0, 0.887, 9.996], [7.037, 1.8, 13.394], [9.125, 4.306, 11.416], [5.434, 5.637, 11.069], [1.932, 1.708, 9.148], [9.893, 5.235, 13.789], [9.102, 10.183, 6.44], [2.8, 1.732, 5.104], [9.939, 0.973, 8.669], [10.859, 8.515, 23.007], [5.607, 8.396, 19.562], [5.74, 0.433, 19.498], [7.359, 3.267, 23.009], [7.264, 5.642, 17.947], [2.112, 4.56, 23.381], [3.859, 1.792, 21.62], [2.041, 8.466, 19.088], [10.857, 9.767, 21.423], [3.859, 3.266, 23.007], [5.359, 1.84, 17.748], [10.77, 9.551, 19.24], [2.057, 8.816, 15.848], [9.07, 6.835, 18.059], [9.109, 2.122, 23.433], [3.859, 7.043, 21.621], [7.36, 7.042, 21.621], [9.107, 9.81, 23.381], [9.109, 5.93, 21.908], [9.094, 0.465, 19.75], [10.86, 7.044, 21.617], [2.108, 2.12, 23.431], [2.07, 1.737, 18.31], [7.121, 5.213, 14.111], [3.563, 2.993, 17.709], [0.471, 4.428, 19.368], [3.859, 8.516, 23.008], [5.608, 2.12, 23.433], [10.529, 8.322, 17.462], [9.03, 8.391, 19.481], [10.858, 1.793, 21.621], [5.476, 3.173, 19.362], [4.171, 5.554, 17.679], [5.61, 7.37, 23.433], [5.598, 6.9, 18.193], [7.358, 9.766, 21.425], [10.858, 4.517, 21.427], [0.63, 3.136, 17.663], [7.407, 9.656, 19.354], [9.262, 1.919, 17.842], [7.36, 8.515, 23.008], [7.177, 8.295, 17.526], [9.217, 2.715, 15.974], [5.605, 4.561, 23.382], [9.105, 4.562, 23.383], [4.409, 1.394, 13.4], [7.359, 1.793, 21.621], [7.325, 2.547, 17.895], [9.111, 7.37, 23.433], [5.609, 0.68, 21.908], [8.19, 9.075, 15.226], [2.165, 5.651, 19.782], [3.859, 4.516, 21.423], [3.782, 4.388, 19.34], [7.313, 4.15, 19.324], [2.108, 0.68, 21.906], [5.541, 5.679, 19.831], [5.609, 5.93, 21.909], [5.608, 9.81, 23.381], [9.107, 0.681, 21.908], [7.358, 4.515, 21.425], [2.06, 0.368, 19.808], [3.849, 9.502, 19.194], [2.107, 9.811, 23.379], [3.68, 0.469, 17.787], [9.12, 5.678, 19.776], [3.859, 9.765, 21.424], [10.859, 3.266, 23.009], [1.965, 7.386, 17.224], [2.108, 5.93, 21.909], [2.108, 7.37, 23.433], [10.854, 5.817, 17.887], [10.645, 4.639, 15.875], [5.931, 10.384, 16.318], [10.044, 10.573, 13.222], [4.232, 9.107, 15.082], [3.157, 8.572, 12.892], [2.094, 3.103, 19.765], [5.498, 2.873, 16.018], [10.459, 9.773, 15.501], [9.204, 3.238, 19.374], [10.456, 8.004, 14.069], [7.325, 3.181, 14.989], [8.546, 7.036, 14.292], [2.033, 5.797, 15.936], [1.204, 4.941, 11.922], [0.437, 0.514, 17.717], [0.881, 8.667, 12.249], [3.702, 4.296, 15.836], [4.759, 8.828, 11.481], [8.262, 10.523, 17.414], [5.7, 7.286, 14.902]]}, "notes_on_the_results": {"known_limit": "Where our DFT code holds a lanthanide's 4f shell in the core, it uses pslibrary's PAW files with an added f projector. That projector was set by agreement with VASP, so a repeat in VASP isn't wholly independent. "}, "run_times": ["melt and quench of 2 cells with the learned potential PET-MAD, 64 runs (164 atoms): 3,372 to 6,911 s each on 4 vCPUs (AMD EPYC).", "r²SCAN relaxation in our DFT code, 128 runs (164 atoms): 130 to 1,704 s each on 16 vCPUs (AMD EPYC, Intel Xeon).", "HSE06 single point in our DFT code, 4 runs (164 atoms): 450 to 790 s each on 16 vCPUs (AMD EPYC)."]}